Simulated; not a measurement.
{"formula": "Sn4Te3Se", "space_group": "Cmmm", "property": "surface energy and work function", "of": {"face": "(1 1 0)", "terminations": ["half a plane of Sn, with TeSe at 1.72 Å beneath it as cut", "half a plane of Sn, with 2 Te at 1.84 Å beneath it as cut"]}, "method": {"name": "r²SCAN+rVV10 on a slab", "program": "dft", "known_error": "In our r²SCAN tests, work functions were 0.2 eV too low on average and up to 0.7 (37 faces of 16 crystals), and five elements' mean surface energies within 21% of measurement; compounds' are untested."}, "notes": ["The surface stress is rough: in our test on one face of a metal, it went from 0.8 to 1.9 N/m with the mesh and the thickness.", "The cut leaves half of one plane on each side, and a face that ends in a whole plane can have very different values.", "The cut breaks 14.8 Sn–Te (3.12 to 3.19 Å) and 3.0 Sn–Se (3.05 Å) bonds per nm², for the two new faces together.", "The slab's two sides differ, so its energy and stress are their means, and any pair of numbers is in the order of the terminations.", "The slab is bare and stoichiometric. A learned potential (PET-OMat) chose its cut and starting positions, from which r²SCAN+rVV10 relaxed it, with its middle held. A reconstruction may have been missed, and no other thickness was tried.", "The values leave out spin–orbit coupling."], "caution": "Some of these results are doubtful; see the notes after them.", "values": {"mean_surface_energy_J_per_m2": 0.4, "work_function_eV": [3.95, 4.01], "mean_tensile_surface_stress_averaged_over_directions_N_per_m": 0.3, "outer_atoms_move_out_from_slab_middle_A": [{"Sn": -0.39}, {"Sn": -0.34}]}, "structure": {"cell": {"a": 8.828, "b": 12.493, "c": 4.419}, "sites": [["Sn", "4g", 0.239, 0, 0], ["Sn", "4j", 0, 0.2441, 0.5], ["Te", "2c", 0.5, 0, 0.5], ["Te", "4e", 0.25, 0.25, 0], ["Se", "2d", 0, 0, 0.5]], "relaxed_in": "r²SCAN+rVV10", "starting_structure": "a calculated one from the Alexandria database", "slab": {"atoms": 16, "thickness_A": 14.4, "surface_cell": {"a": 4.42, "b": 7.65, "gamma": 90.0}}}, "ground_state": {"method": "r²SCAN+rVV10", "program": "dft", "energy_above_hull_meV_per_atom": 23, "magnetic_order": "none"}, "notes_on_the_results": {"notes": ["The atoms of so soft a crystal can stay where the learned potential left them, with forces under the limit, so the outer atoms' moves are unsure.", "Another cut of this face gives 0.45 J/m².", "The remaining notes are on the crystal's structure and ground state.", "The ground state's bands, in r²SCAN+rVV10, touch or overlap only slightly, and that functional can close a real gap."]}, "run_times": {"this_property": ["The learned potential PET-OMat, first guess at the structure, which DFT may not use (8 atoms): 7 s on 4 vCPUs (Intel Xeon).", "The learned potential PET-OMat, screening and relaxations of candidate slabs, 3 runs (at most 112 atoms): from 37 s (1 face) to 3.2 min (13 faces) on 16 vCPUs, summing to 4.5 min.", "r²SCAN+rVV10 relaxation in a fixed cell, 6 runs (cell with vacuum): from 36 s (16 atoms, 45 k-points, 4 steps) to 1.9 min (32 atoms, 25 k-points, 5 steps) on 16 vCPUs (Intel Xeon), summing to 6.1 min.", "r²SCAN+rVV10 single point, 10 runs: from 14 s (8 atoms, 960 k-points) to 85 s (16 atoms, 104 k-points, cell with vacuum) on 16 vCPUs, summing to 7.3 min.", "r²SCAN+rVV10 single point with band energies, 5 runs (cell with vacuum): from 29 s to 2.1 min (both of those: 24 atoms, 64 k-points, bands at 13 k-points) on 16 vCPUs, summing to 5.2 min.", "Together these used 6.2 vCPU-hours.", "These runs were for 6 cuts of its faces together."]}}